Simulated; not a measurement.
{"formula": "Bi2O2S", "space_group": "P-3m1", "property": "Bader charges", "method": {"name": "r²SCAN, with Bader's analysis of the density", "program": "our DFT code", "known_error": "In our tests on over 100 crystals, our DFT code's and VASP's mean charges of an element differed by 0.01 e in the median, and by about 0.3 e at most, in perchlorates, where our DFT code's match a calculation with all the electrons."}, "notes": ["A Bader charge is not an oxidation state: in a salt it's usually smaller, and in an alloy it also counts how the atoms share the space.", "Our own script averages the atoms' charges, and gives any maximum of the density on a bond between two like atoms of a non-metal or metalloid to those atoms.", "The values leave out spin–orbit coupling.", "The remaining notes are on the crystal's structure and ground state.", "Without spin–orbit coupling, the gap in r²SCAN of a compound of Pb, Bi or Po can be far wider than the real one, as it is in PbTe and Bi₂Te₃.", "With spin–orbit coupling a gap in r²SCAN is usually too narrow, so it needn't be nearer the real one than the gap without."], "caution": "The crystal's structure or ground state is in some doubt; see the notes after the results.", "values": {"mean_charges_e": {"Bi": 1.79, "O": -1.25, "S": -1.08}, "mean_basin_volumes_Å3": {"Bi": 19.1, "O": 14.0, "S": 26.1}}, "structure": {"cell": {"a": 3.964, "c": 6.794}, "sites": [["Bi", "2d", "1/3", "2/3", 0.2788], ["O", "2d", "1/3", "2/3", 0.6205], ["S", "1a", 0, 0, 0]], "relaxed_in": "r²SCAN", "starting_structure": "a calculated one from the Open Quantum Materials Database"}, "ground_state": {"method": "r²SCAN", "program": "our DFT code", "energy_above_hull_meV_per_atom": 40, "magnetic_order": "none"}, "notes_on_the_results": {"notes": ["The remaining notes are on the crystal's structure and ground state.", "The crystal lies 40 meV per atom above another structure of this formula, one from the Materials Project in space group Pnnm."]}, "run_times": {"this_property": ["Our DFT code, r²SCAN single point with Bader charges (5 atoms, 450 k-points): 6 s on 4 vCPUs (AMD EPYC)."]}}